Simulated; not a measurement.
{"material": "amorphous SiO₂/largely crystalline HfO₂ with an oxide layer of 75% Al and 25% W", "family": "dipole layers between amorphous silica and largely crystalline hafnia", "design": {"dopant": "W", "codopant": "Al", "share": 75}, "added_cations_1e14_per_cm2": {"Al": 5.44, "W": 1.81}, "method": "Learned potentials made this structure. NEP89 quenched the two films, and PET-MAD relaxed them, and then, with every mass set to 25 u, melted the middle of the stack at 5000 K, held it at 3200 K for 4.5 ps, cooled it to 1400 K in 9 ps and then to 100 K, and relaxed it. r²SCAN at 500 eV (PAW, Γ point, dipole correction) then relaxed it for up to 12 steps, towards 0.12 eV/Å. Atoms tagged 0 stayed where the potentials put them, and those tagged 2 moved as one body. The undoped stacks' and crystalline oxides' values were calculated beforehand in the DFT code, with the same PAW files. A threshold shift is the vacuum step of a blank, which is the same stack with a layer of HfO₂, less this stack's.", "check_against_measurements": "This method missed its check: for six elements, differences between mean shifts were 0.32 V off, where 0.25 was allowed and predicting no change gives 0.44. That supports a large change's direction, and not its size. The other quantities are unchecked. Measured with Al alone, in other stacks: +40 mV for each 10¹⁴/cm² (Suarez-Segovia et al., IEEE Electron Device Letters), and +0.12 V for 0.56 nm of its oxide (Zheng et al., IEEE Transactions on Electron Devices, 2022). No measured shift was compared for W.", "limits": "There is no silicon channel, gate metal or fixed charge, and the layer was put at the interface by hand. The potentials have no explicit long-range electrostatics. PET-MAD's energies favour large dipoles more than r²SCAN's do, so it probably exaggerates differences between layers. The slab's free faces can set its gap. The melt's height is fixed by an assumed volume for each oxide, which the added thickness mostly repeats.", "note": "This is one small glass. Its step scatters from glass to glass by 0.6 to 1.2 V, depending on the layer, so only the mean of many is a prediction. A state's shares are as the DFT code divides it among the atoms, and another division would give other shares.", "zero_of_the_shifts": "The blank only adds HfO₂ to HfO₂, which should shift nothing, yet its vacuum step lies 0.26 ± 0.05 V from that of the stack with no layer, for an unknown cause. So the zero of these shifts is unsure by about that much, and those from the blank were mostly more negative than the measured ones.", "threshold_shift_of_all_cells_V": {"mean": 0.065, "standard_error": 0.077, "cells": 125, "mean_from_the_stack_with_no_layer": 0.329}, "r2SCAN": {"vacuum_step_hafnia_less_silica_eV": -1.005, "slab_gap_eV": 2.966, "highest_filled_state_shares": {"Si": 0.0, "O": 0.95, "Hf": 0.05, "Al": 0.0, "W": 0.0}, "lowest_empty_state_shares": {"Si": 0.01, "O": 0.4, "Hf": 0.03, "Al": 0.01, "W": 0.55}, "threshold_shift_V": -0.97, "largest_force_left_eV_per_angstrom": 0.093, "dopants": {"Al": {"effective_coordination_number": 4.3, "oxygen_bond_angstrom": 1.804, "share_of_its_oxygens_on_Si": 0.3, "share_of_its_oxygens_on_Hf": 0.61}, "W": {"effective_coordination_number": 4.62, "oxygen_bond_angstrom": 1.839, "share_of_its_oxygens_on_Si": 0.1, "share_of_its_oxygens_on_Hf": 0.5}}, "Si_O_Si_bridges": 42, "oxygens_on_one_Si": 12, "O_O_bonds": 0}, "structure_from_the_learned_potentials": {"cell_angstrom": [10.5, 10.5, 29.0], "elements": "Si Si O O O Si O Si Si O O Si O O Si O O O O O O Si O O Si Si Si Si O O O Si O O O O Si O Si O O O O O Si O O O Si O O Si O Si O O Si O O O Si O Si O O O O O Si O Si O O O O Hf O Hf O Hf O O Hf O Hf Hf O O Hf O O O Hf O Hf O Hf O O O Hf O Hf O Hf Hf O Hf O O O O O O O O O O O O Hf O O O O Hf Hf O O Hf O O O Hf Hf Hf O Hf O O Hf O O O O O O Al O O O W Al Al O Al O O O O O O W Al O Al O", "tags": "01101100010001111011011010111101100111011111110010010011101000001100010021211111222212222112121221111122111221211121212122121212122221222111221111111111111111111111111", "positions_angstrom": [[5.265, 9.789, 6.236], [7.526, 5.772, 9.288], [9.703, 2.642, 11.02], [4.364, 3.748, 6.641], [8.545, 5.021, 10.338], [4.114, 5.934, 13.042], [2.082, 4.79, 7.292], [4.171, 7.804, 8.25], [0.012, 1.104, 6.963], [7.05, 5.102, 14.85], [4.382, 6.175, 7.969], [0.307, 8.926, 5.972], [2.952, 1.602, 7.446], [1.752, 4.904, 15.355], [9.354, 1.256, 11.821], [4.326, 1.689, 12.076], [6.611, 6.83, 10.084], [5.263, 8.869, 7.614], [8.2, 2.801, 15.445], [9.958, 1.706, 13.348], [6.665, 4.502, 8.762], [5.538, 7.754, 10.856], [1.773, 2.93, 9.179], [0.81, 10.486, 6.075], [1.113, 2.325, 13.359], [8.231, 9.89, 6.208], [9.871, 8.874, 11.2], [7.292, 9.61, 12.381], [4.381, 4.4, 12.536], [0.98, 3.882, 12.98], [0.596, 0.721, 8.461], [6.824, 3.496, 14.92], [8.165, 7.421, 15.679], [3.448, 6.298, 5.6], [4.139, 8.991, 5.31], [7.843, 0.678, 12.138], [3.092, 0.726, 11.568], [8.115, 2.61, 9.167], [2.056, 1.378, 8.779], [0.687, 8.119, 11.717], [9.399, 8.289, 9.769], [6.245, 2.873, 13.552], [6.231, 9.173, 11.213], [4.261, 6.132, 14.626], [9.268, 3.658, 9.801], [1.718, 2.012, 14.771], [1.498, 8.148, 5.181], [10.365, 4.466, 8.768], [8.461, 5.871, 15.113], [6.758, 9.815, 5.55], [2.825, 8.132, 7.391], [6.538, 3.046, 9.388], [8.307, 6.558, 8.061], [2.994, 7.885, 5.784], [4.248, 7.969, 9.858], [2.918, 0.699, 9.94], [5.235, 3.019, 12.275], [8.932, 0.849, 6.6], [10.124, 0.001, 11.147], [9.318, 9.075, 5.282], [3.603, 5.219, 6.861], [0.397, 2.699, 6.853], [4.455, 2.186, 7.248], [5.073, 0.924, 6.411], [6.167, 3.131, 10.958], [9.387, 5.707, 13.815], [5.297, 2.321, 8.647], [10.45, 8.149, 7.39], [1.056, 3.74, 7.961], [2.562, 6.429, 12.613], [9.045, 8.014, 8.219], [8.076, 9.159, 7.642], [2.136, 5.686, 23.76], [3.779, 5.535, 17.53], [9.132, 5.686, 23.756], [7.28, 5.394, 19.579], [5.167, 8.224, 16.389], [0.528, 5.58, 19.701], [0.999, 6.143, 17.717], [7.569, 0.387, 19.435], [9.125, 2.876, 23.816], [2.131, 0.435, 23.766], [0.383, 1.727, 23.394], [0.387, 0.474, 21.81], [1.754, 8.487, 18.653], [9.139, 9.565, 22.296], [9.137, 0.437, 23.767], [0.382, 3.2, 22.007], [3.884, 6.976, 23.392], [7.271, 9.51, 17.877], [5.605, 6.905, 19.373], [5.634, 8.126, 23.819], [9.106, 3.252, 17.464], [5.63, 0.435, 23.752], [2.077, 4.412, 17.164], [7.392, 0.468, 21.81], [2.135, 4.313, 22.288], [7.457, 4.16, 18.108], [2.273, 4.58, 20.031], [1.809, 9.772, 20.237], [7.008, 9.111, 15.718], [6.063, 9.612, 20.091], [9.13, 4.311, 22.29], [7.37, 5.722, 21.81], [0.273, 1.001, 19.766], [3.258, 0.736, 19.752], [4.935, 0.394, 16.343], [5.627, 4.316, 22.292], [2.136, 2.878, 23.817], [10.322, 1.841, 16.427], [2.134, 8.128, 23.818], [7.95, 7.068, 18.572], [2.533, 7.115, 19.768], [1.916, 1.974, 20.336], [7.389, 8.446, 22.007], [9.063, 1.904, 19.092], [5.629, 5.684, 23.77], [9.206, 10.02, 20.097], [3.872, 0.466, 21.805], [10.499, 10.117, 14.734], [5.635, 9.557, 22.289], [5.627, 2.876, 23.817], [9.184, 4.786, 20.151], [3.885, 8.442, 21.999], [6.585, 9.301, 13.785], [3.879, 1.726, 23.386], [0.883, 5.66, 13.803], [3.881, 3.19, 21.991], [5.55, 4.472, 20.196], [7.383, 6.975, 23.394], [0.387, 8.446, 21.997], [0.389, 5.723, 21.805], [7.377, 3.196, 21.997], [9.71, 7.159, 17.385], [0.387, 6.98, 23.388], [2.136, 9.564, 22.29], [3.888, 5.719, 21.808], [3.979, 5.741, 19.685], [0.335, 7.255, 15.292], [2.388, 10.291, 16.019], [7.38, 1.729, 23.388], [9.139, 8.126, 23.819], [1.44, 0.678, 18.194], [8.093, 0.144, 15.527], [2.709, 7.957, 16.666], [5.019, 6.99, 12.189], [10.423, 7.503, 19.325], [9.353, 1.212, 15.081], [3.058, 2.546, 16.996], [3.614, 9.634, 18.462], [1.772, 1.447, 12.178], [1.126, 8.936, 15.385], [6.583, 8.269, 18.953], [3.845, 9.448, 16.739], [8.626, 8.676, 12.232], [4.046, 6.795, 16.22], [0.245, 8.899, 17.181], [2.239, 8.512, 14.044], [9.229, 5.275, 16.451], [3.231, 9.676, 11.935], [0.401, 3.818, 18.21], [5.596, 3.278, 16.029], [5.126, 1.954, 17.21], [2.304, 8.271, 12.311], [4.63, 1.987, 18.967], [1.638, 1.397, 16.471], [6.781, 1.61, 17.784]]}, "structure_after_r2SCAN": {"cell_angstrom": [10.5, 10.5, 29.0], "elements": "Si Si O O O Si O Si Si O O Si O O Si O O O O O O Si O O Si Si Si Si O O O Si O O O O Si O Si O O O O O Si O O O Si O O Si O Si O O Si O O O Si O Si O O O O O Si O Si O O O O Hf O Hf O Hf O O Hf O Hf Hf O O Hf O O O Hf O Hf O Hf O O O Hf O Hf O Hf Hf O Hf O O O O O O O O O O O O Hf O O O O Hf Hf O O Hf O O O Hf Hf Hf O Hf O O Hf O O O O O O Al O O O W Al Al O Al O O O O O O W Al O Al O", "tags": "01101100010001111011011010111101100111011111110010010011101000001100010021211111222212222112121221111122111221211121212122121212122221222111221111111111111111111111111", "positions_angstrom": [[5.265, 9.789, 6.236], [7.529, 5.769, 9.275], [9.734, 2.627, 10.946], [4.364, 3.748, 6.641], [8.541, 5.012, 10.326], [4.199, 5.944, 12.954], [2.082, 4.79, 7.292], [4.171, 7.804, 8.25], [0.012, 1.104, 6.963], [7.16, 5.114, 14.739], [4.382, 6.175, 7.969], [0.307, 8.926, 5.972], [2.952, 1.602, 7.446], [1.826, 4.929, 15.21], [9.417, 1.254, 11.767], [4.385, 1.703, 12.024], [6.626, 6.858, 10.026], [5.263, 8.869, 7.614], [8.314, 2.812, 15.346], [10.04, 1.733, 13.27], [6.665, 4.502, 8.762], [5.584, 7.793, 10.814], [1.778, 2.93, 9.174], [0.81, 10.486, 6.075], [1.184, 2.375, 13.256], [8.231, 9.89, 6.208], [9.915, 8.868, 11.188], [7.334, 9.642, 12.322], [4.475, 4.413, 12.452], [1.031, 3.925, 12.863], [0.596, 0.721, 8.461], [6.937, 3.513, 14.835], [8.259, 7.452, 15.558], [3.448, 6.298, 5.6], [4.139, 8.991, 5.31], [7.904, 0.694, 12.073], [3.153, 0.746, 11.518], [8.138, 2.616, 9.092], [2.056, 1.378, 8.779], [0.731, 8.101, 11.704], [9.42, 8.29, 9.762], [6.325, 2.867, 13.493], [6.295, 9.21, 11.131], [4.339, 6.129, 14.533], [9.267, 3.659, 9.768], [1.829, 2.059, 14.649], [1.498, 8.148, 5.181], [10.365, 4.466, 8.768], [8.559, 5.904, 14.999], [6.758, 9.815, 5.55], [2.825, 8.132, 7.391], [6.565, 3.033, 9.353], [8.307, 6.558, 8.061], [2.994, 7.885, 5.784], [4.254, 7.983, 9.855], [2.96, 0.689, 9.895], [5.312, 3.019, 12.229], [8.932, 0.849, 6.6], [10.192, -0.012, 11.122], [9.318, 9.075, 5.282], [3.603, 5.219, 6.861], [0.397, 2.699, 6.853], [4.455, 2.186, 7.248], [5.073, 0.924, 6.411], [6.257, 3.104, 10.928], [9.471, 5.75, 13.688], [5.297, 2.321, 8.647], [10.45, 8.149, 7.39], [1.056, 3.74, 7.961], [2.662, 6.436, 12.49], [9.045, 8.014, 8.219], [8.076, 9.159, 7.642], [2.278, 5.653, 23.62], [3.892, 5.55, 17.393], [9.274, 5.653, 23.617], [7.415, 5.395, 19.45], [5.276, 8.226, 16.29], [0.669, 5.548, 19.568], [1.13, 6.168, 17.586], [7.71, 0.375, 19.318], [9.267, 2.844, 23.676], [2.273, 0.403, 23.626], [0.525, 1.695, 23.254], [0.529, 0.441, 21.671], [1.898, 8.424, 18.539], [9.28, 9.532, 22.157], [9.279, 0.404, 23.628], [0.524, 3.167, 21.868], [4.026, 6.943, 23.253], [7.395, 9.505, 17.758], [5.72, 6.891, 19.251], [5.776, 8.093, 23.68], [9.242, 3.263, 17.348], [5.771, 0.402, 23.613], [2.201, 4.434, 17.005], [7.534, 0.436, 21.67], [2.277, 4.28, 22.149], [7.592, 4.168, 17.977], [2.415, 4.543, 19.89], [1.93, 9.752, 20.084], [7.101, 9.137, 15.618], [6.186, 9.593, 19.962], [9.271, 4.278, 22.151], [7.512, 5.689, 21.67], [0.417, 0.975, 19.627], [3.39, 0.72, 19.626], [5.058, 0.396, 16.204], [5.769, 4.283, 22.153], [2.278, 2.845, 23.677], [10.45, 1.845, 16.309], [2.276, 8.095, 23.679], [8.062, 7.077, 18.45], [2.668, 7.07, 19.661], [2.055, 1.936, 20.25], [7.53, 8.413, 21.868], [9.195, 1.883, 18.943], [5.771, 5.651, 23.631], [9.342, 10.003, 19.954], [4.014, 0.434, 21.665], [10.611, 10.123, 14.621], [5.777, 9.524, 22.15], [5.768, 2.843, 23.677], [9.318, 4.77, 20.011], [4.027, 8.41, 21.86], [6.593, 9.351, 13.708], [4.021, 1.694, 23.246], [0.959, 5.711, 13.674], [4.023, 3.157, 21.852], [5.696, 4.445, 20.056], [7.525, 6.942, 23.255], [0.529, 8.413, 21.858], [0.53, 5.69, 21.666], [7.518, 3.163, 21.858], [9.824, 7.176, 17.278], [0.529, 6.947, 23.248], [2.278, 9.531, 22.151], [4.03, 5.686, 21.669], [4.12, 5.693, 19.557], [0.427, 7.28, 15.168], [2.502, 10.313, 15.888], [7.522, 1.697, 23.249], [9.281, 8.093, 23.68], [1.602, 0.736, 18.067], [8.201, 0.157, 15.401], [2.819, 7.968, 16.533], [5.119, 7.021, 12.153], [10.539, 7.467, 19.212], [9.455, 1.228, 14.988], [3.186, 2.572, 16.839], [3.731, 9.616, 18.329], [1.826, 1.493, 12.072], [1.237, 8.948, 15.285], [6.682, 8.262, 18.814], [3.957, 9.465, 16.61], [8.665, 8.696, 12.218], [4.158, 6.813, 16.109], [0.38, 8.917, 17.082], [2.36, 8.494, 13.957], [9.345, 5.308, 16.326], [3.296, 9.701, 11.896], [0.534, 3.843, 18.074], [5.721, 3.313, 15.948], [5.245, 1.957, 17.087], [2.382, 8.279, 12.228], [4.717, 1.995, 18.829], [1.773, 1.422, 16.343], [6.887, 1.598, 17.675]]}, "run_times": ["melt and quench of 2 cells with the learned potential PET-MAD, 64 runs (167 atoms): 2,477 to 5,431 s each on 4 vCPUs (AMD EPYC, Intel Xeon).", "r²SCAN relaxation, 128 runs (167 atoms): 90 to 1,024 s each on 16 vCPUs (AMD EPYC, Intel Xeon).", "HSE06 single point, 4 runs (167 atoms): 403 to 511 s each on 16 vCPUs (AMD EPYC)."]}